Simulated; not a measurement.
{"formula": "C16H19OP", "space_group": "P2_1", "property": "relaxed structure and formation energy", "method": {"name": "r²SCAN+rVV10", "program": "dft", "known_error": "On molecular and organic crystals with hydrogen in our tests, none with a Hubbard U, it put 14 formation energies 0.1 eV per atom below their measured enthalpies, and made volumes 5% too small, on average. Its competing phases and elements may have used any of our builds. Put on one zero, their energies agreed within 0.13 meV per atom in nine of ten, but about one magnetic run in fifty ended in another state."}, "notes": ["The hull is built from a list of measured and predicted phases of these elements, in the same method. Most of those were relaxed by a learned potential and then loosely by DFT, which in a few left the potential's cell as it was.", "The formation energy leaves out zero-point energy, which matters with so much hydrogen.", "The cohesive energy is relative to free atoms, and not to free molecules.", "An organic compound can lie far above the hull and still keep, since its bonds change only over high barriers.", "The groups are judged by their atoms' distances, and leave out bonds to metals.", "A label such as C1 counts that element's sites, in the structure's order.", "The formation energy is relative to graphite, H₂ molecules, black P (measured enthalpies usually start from red P or else from white P, which lies higher) and O₂ molecules.", "Our list of phases has no other structure of this formula, so none was compared.", "In a crystal of molecules, the gap in r²SCAN+rVV10 was typically 35 to 45% narrower than by G₀W₀ in our tests."], "values": {"formation_energy_eV_per_atom": -0.136, "energy_above_hull_meV_per_atom": 114, "cohesive_energy_eV_per_atom": 4.84, "band_gap_eV": 4.3, "gap_is_direct": false, "least_direct_gap_eV": 4.37, "density_g_per_cm3": 1.28, "volume_Å3_per_atom": 9.08, "magnetic_order": "none", "covalent_groups_of_non_metals_per_formula_unit": {"C16H19OP": 1}, "dimensions_of_bonding": 0, "is_polar": true, "nearest_neighbours_Å": {"C–H": 1.08, "C–C": 1.39, "P–O": 1.5}, "neighbours": {"C1, C10 and C12": "3 H at 1.09 to 1.10 Å and 1 C at 1.53 Å", "C2, C3, C4, C5, C6, C8, C13, C14, C15 and C16": "1 H at 1.08 to 1.09 Å and 2 C at 1.39 to 1.40 Å (C–C–C 120 to 121°)", "C7": "3 C at 1.53 Å and 1 P at 1.84 Å", "C9 and C11": "2 C at 1.40 Å (119° apart) and 1 P at 1.82 Å", "H1, H2, H3, H4, H5, H6, H7, H8, H9, H10, H11, H12, H13, H14, H15, H16, H17, H18 and H19": "1 C at 1.08 to 1.10 Å", "P": "1 O at 1.50 Å and 3 C (2 at 1.82 and 1 at 1.84 Å)", "O": "1 P at 1.50 Å"}, "lowest_mixture_of_other_formulas": [{"formula": "CH4", "space_group": "I-43m", "share_of_atoms": 0.507, "formation_energy_eV_per_atom": -0.258, "structure_is_from": "the Materials Project"}, {"formula": "C", "share_of_atoms": 0.295}, {"formula": "C4H12P2O3", "space_group": "C2/c", "share_of_atoms": 0.189, "formation_energy_eV_per_atom": -0.635, "structure_is_from": "OQMD"}, {"formula": "P", "share_of_atoms": 0.009}], "energy_above_that_mixture_meV_per_atom": 114}, "structure": {"cell": {"a": 6.171, "b": 9.262, "c": 12.005, "beta": 101.78}, "sites": [["C", "2a", 0.0223, 0, 0.4291], ["C", "2a", 0.0333, 0.0608, 0.7804], ["C", "2a", 0.0783, 0.205, 0.7617], ["C", "2a", 0.1015, 0.6402, 0.9572], ["C", "2a", 0.1182, 0.5498, 0.8666], ["C", "2a", 0.1863, 0.9536, 0.7708], ["C", "2a", 0.2274, 0.4936, 0.5791], ["C", "2a", 0.28, 0.7245, 0.0097], ["C", "2a", 0.2813, 0.2431, 0.7354], ["C", "2a", 0.2846, 0.3918, 0.4888], ["C", "2a", 0.3185, 0.5409, 0.8294], ["C", "2a", 0.3191, 0.6439, 0.5633], ["C", "2a", 0.3856, -0.0093, 0.7416], ["C", "2a", 0.4329, 0.1344, 0.7244], ["C", "2a", 0.4773, 0.7189, 0.9709], ["C", "2a", 0.4966, 0.627, 0.882], ["H", "2a", 0.0262, -0.0113, 0.1742], ["H", "2a", 0.0466, 0.7855, 0.2325], ["H", "2a", 0.052, 0.1442, 0.0124], ["H", "2a", 0.0679, 0.0745, 0.3673], ["H", "2a", 0.093, 0.895, 0.4161], ["H", "2a", 0.1009, 0.0373, 0.5144], ["H", "2a", 0.1219, 0.5321, 0.1963], ["H", "2a", 0.1497, 0.8417, 0.7859], ["H", "2a", 0.2052, 0.4317, 0.4047], ["H", "2a", 0.2246, 0.2823, 0.4978], ["H", "2a", 0.2657, 0.7948, 0.0802], ["H", "2a", 0.2519, 0.6807, 0.4765], ["H", "2a", 0.2716, 0.7225, 0.6218], ["H", "2a", 0.3501, 0.1202, 0.1484], ["H", "2a", 0.3841, 0.2862, 0.9899], ["H", "2a", 0.4631, 0.3878, 0.4938], ["H", "2a", 0.4108, 0.6651, 0.2966], ["H", "2a", 0.5049, 0.9075, 0.7331], ["H", "2a", 0.4992, 0.6419, 0.5755], ["P", "2a", 0.3782, 0.425, 0.7172], ["O", "2a", 0.3774, 0.9222, 0.2777]], "relaxed_in": "r²SCAN+rVV10", "before_relaxation": {"source": "a measured one from the Crystallography Open Database", "space_group": "P2_1", "cell": {"a": 6.343, "b": 9.522, "c": 12.456, "beta": 101.67}, "sites": [["C", "2a", 0.0109, 0, 0.4248], ["C", "2a", 0.0318, 0.0734, 0.7776], ["C", "2a", 0.0797, 0.2112, 0.7611], ["C", "2a", 0.1004, 0.6393, 0.9473], ["C", "2a", 0.118, 0.5515, 0.8609], ["C", "2a", 0.1771, 0.9681, 0.7685], ["C", "2a", 0.2324, 0.4936, 0.5864], ["C", "2a", 0.2712, 0.7169, 0.0008], ["C", "2a", 0.2771, 0.2488, 0.7363], ["C", "2a", 0.2903, 0.3972, 0.4984], ["C", "2a", 0.3146, 0.5378, 0.8285], ["C", "2a", 0.3231, 0.6417, 0.5733], ["C", "2a", 0.3706, 0.0025, 0.7418], ["C", "2a", 0.4206, 0.1416, 0.7265], ["C", "2a", 0.464, 0.7064, 0.9686], ["C", "2a", 0.4867, 0.6168, 0.8838], ["H", "2a", 0.0015, 0.0018, 0.1754], ["H", "2a", 0.0208, 0.7806, 0.2336], ["H", "2a", 0.0308, 0.1458, 0.0306], ["H", "2a", 0.0457, 0.0646, 0.3717], ["H", "2a", 0.0644, 0.9084, 0.4124], ["H", "2a", 0.076, 0.0313, 0.4972], ["H", "2a", 0.0997, 0.5506, 0.2049], ["H", "2a", 0.1443, 0.8749, 0.7802], ["H", "2a", 0.231, 0.4347, 0.4271], ["H", "2a", 0.2323, 0.3052, 0.505], ["H", "2a", 0.2562, 0.7759, 0.0583], ["H", "2a", 0.2678, 0.6755, 0.5004], ["H", "2a", 0.2806, 0.7042, 0.6255], ["H", "2a", 0.3803, 0.1095, 0.1363], ["H", "2a", 0.4193, 0.2597, 0.9964], ["H", "2a", 0.444, 0.3913, 0.5077], ["H", "2a", 0.4473, 0.6637, 0.2907], ["H", "2a", 0.4682, 0.9321, 0.7341], ["H", "2a", 0.4774, 0.6374, 0.5858], ["P", "2a", 0.3749, 0.4256, 0.7198], ["O", "2a", 0.3881, 0.9216, 0.2739]]}}, "measured": ["Measured at an unlisted temperature: a = 6.343 Å, b = 9.522 Å, c = 12.456 Å and β = 101.67° (Agbeworvi et al., Acta Crystallographica E, 2015; COD 2240622). The relaxed volume is 8.8% smaller. In the measured cell, the relaxed fractional coordinates put every atom but H within 0.16 Å of its measured place, and every H within 0.35 Å. A measured place of H is often rough, above all where it was found with X-rays, which hardly see H and put it too near the atom that it is bonded to."], "notes_on_the_results": {"notes": ["DFT reaches this structure both by itself and after a learned potential has taken the relaxation's first steps. No distortion of lower symmetry was looked for, except any that an order of spins or orbitals brings, so the crystal may be unstable against one.", "Its volume ends 9% smaller than in the measured structure from which it began. The calculation leaves out thermal and zero-point expansion.", "The strongest bonds, judged by their lengths, form separate C₁₆H₁₉PO groups, and the shortest contact between those is H–H at 2.21 Å. Between atoms other than H it is C–O at 3.20 Å.", "No moments survive from a start with parallel spins.", "The band gap is indirect, from the zone-boundary point k = (0.5, 0, 0) to a point near k = (0, 0.44, 0.5). The least direct gap lies at a point near k = (0.22, 0.36, 0.26). Here k is in the reciprocal axes of the conventional cell."]}, "run_times": {"relaxation_and_ground_state": ["The learned potential PET-MAD, first guess at the structure, which DFT may not use (74 atoms): 45 s on 4 vCPUs (AMD EPYC).", "r²SCAN+rVV10 single point, 2 runs (74 atoms, 16 k-points, spin-polarised): 26 to 34 s each on 16 vCPUs (Intel Xeon).", "r²SCAN+rVV10 relaxation, 4 runs (74 atoms): from 16 s (12 k-points, 5 steps) to 51 s (60 k-points, 2 steps) on 16 vCPUs (Intel Xeon), summing to 2.0 min.", "r²SCAN+rVV10 single point with band energies, 3 runs (74 atoms, 16 k-points): from 37 s (bands at 30 k-points) to 2.0 min (bands at 59 k-points) on 16 vCPUs (Intel Xeon), summing to 3.5 min.", "Together these used 1.8 vCPU-hours."]}}